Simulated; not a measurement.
{"formula": "C16H16N2O5Zn", "space_group": "P-1", "property": "orbital make-up of the electronic states", "method": {"name": "r²SCAN+rVV10, with Löwdin's projections of the states", "program": "our DFT code", "known_error": "In our tests on 61 crystals, our DFT code and VASP agreed within 0.05 eV on a centre and 1 point on a share nine times in ten, but another choice of orbitals often changes a share by 10 to 60% of itself, and typically moves a centre by 0.1 eV, or by 0.3 for an early metal's d and 0.7 for a metal's p."}, "notes": ["Our DFT code projects the states on free atoms' orbitals, made orthogonal by Löwdin's method, and our own script averages over energy, so counts and shares are approximate.", "A shell's centre is the mean energy of the middle 80% of its filled states, over all its element's atoms, and its marks are the means around their 10% and 90% points. Its count includes its share of the bonds, so a formally empty shell has one too.", "What a shell has below the lowest energy that is counted, as in the 2s bands of N, O and F, is left out, so its count can be short.", "In our tests against measurement (in arXiv:1505.05245 and arXiv:2007.11150), r²SCAN put the d states of Zn and Cd 1.6 to 3.2 eV too high.", "Energies are from the valence-band top, and states are counted down to −12 eV, or −17 for Zn 3d. A shell may have gaps between its marks, so its centre is a mean and needn't be a level. Weight in a distant band can pull a mark far out, and the centre too.", "The shares of the highest filled and the lowest empty state are means over any states that are degenerate with them. Those within 0.3 eV can differ, since a flatter band nearby can outweigh that state.", "The rest of the states lies in shells that aren't named, such as most elements' outer s, or in no orbital, as between the atoms. Most metals' empty p shells aren't projected on, so their neighbours' counts and shares take in part of that weight.", "The remaining notes are on the crystal's structure and ground state.", "The gap in r²SCAN+rVV10 is typically 20 to 30% too narrow, by our tests."], "structure": {"cell": {"a": 8.127, "b": 9.413, "c": 10.894, "alpha": 88.89, "beta": 109.54, "gamma": 103.2}, "sites": [["N", "2i", 0.1632, 0.0431, 0.3151], ["N", "2i", 0.1694, 0.7637, 0.1369], ["H", "2i", 0.0384, 0.282, 0.0384], ["H", "2i", 0.1265, 0.6013, 0.8521], ["H", "2i", 0.1553, 0.5747, 0.6225], ["H", "2i", 0.1484, 0.9759, 0.4934], ["H", "2i", 0.1929, 0.129, 0.1458], ["H", "2i", 0.2774, 0.221, 0.605], ["H", "2i", 0.299, 0.782, 0.6016], ["H", "2i", 0.3158, 0.8723, 0.7243], ["H", "2i", 0.3283, 0.3821, 0.2437], ["H", "2i", 0.3277, 0.5541, 0.4436], ["H", "2i", 0.39, 0.7997, 0.3058], ["H", "2i", 0.3979, 0.5377, 0.8613], ["H", "2i", 0.3959, 0.4794, 0.5959], ["H", "2i", 0.4048, 0.3495, 0.0281], ["H", "2i", 0.4434, 0.0529, 0.1089], ["H", "2i", 0.4285, 0.3178, 0.7885], ["Zn", "2i", 0.0203, 0.8523, 0.2178], ["C", "2i", 0.004, 0.6474, 0.3765], ["C", "2i", 0.0436, 0.4903, 0.5622], ["C", "2i", 0.0972, 0.7078, 0.013], ["C", "2i", 0.1887, 0.0692, 0.4415], ["C", "2i", 0.1889, 0.642, 0.9533], ["C", "2i", 0.2132, 0.1551, 0.2472], ["C", "2i", 0.2631, 0.2072, 0.5032], ["C", "2i", 0.2764, 0.0503, 0.9026], ["C", "2i", 0.288, 0.2959, 0.3027], ["C", "2i", 0.315, 0.325, 0.4338], ["C", "2i", 0.3365, 0.7524, 0.2064], ["C", "2i", 0.3632, 0.6315, 0.0241], ["C", "2i", 0.4017, 0.4759, 0.4972], ["C", "2i", 0.4353, 0.6862, 0.154], ["C", "2i", 0.4352, 0.0252, 0.0104], ["C", "2i", 0.473, 0.567, 0.9645], ["O", "2i", 0.1154, 0.3296, 0.7287], ["O", "2i", 0.153, 0.7361, 0.424], ["O", "2i", 0.1689, 0.1068, 0.9395], ["O", "2i", 0.2521, 0.0214, 0.7859], ["O", "2i", 0.3572, 0.7935, 0.6957]], "relaxed_in": "r²SCAN+rVV10", "starting_structure": "a measured one from the Crystallography Open Database"}, "values": {"filled_shells": {"N 2p": {"electrons_per_atom": 3.7, "centre_eV": -4.34, "lower_mark_eV": -9.5, "upper_mark_eV": -1.0}, "H 1s": {"electrons_per_atom": 0.7, "centre_eV": -5.3, "lower_mark_eV": -9.4, "upper_mark_eV": -2.4}, "Zn 3d": {"electrons_per_atom": 9.9, "centre_eV": -4.14, "lower_mark_eV": -5.4, "upper_mark_eV": -2.4}, "C 2p": {"electrons_per_atom": 2.7, "centre_eV": -4.56, "lower_mark_eV": -9.2, "upper_mark_eV": -0.9}, "O 2p": {"electrons_per_atom": 4.8, "centre_eV": -2.62, "lower_mark_eV": -6.5, "upper_mark_eV": -0.2}}, "shares_within_0.3_eV_of_the_valence_band_top_percent": {"O 2p": 82, "C 2p": 8, "Zn 3d": 4, "N 2p": 2, "H 1s": 1, "the rest": 2}, "shares_within_0.3_eV_of_the_conduction_band_bottom_percent": {"C 2p": 68, "O 2p": 24, "N 2p": 3, "H 1s": 1, "the rest": 4}, "shares_of_the_highest_filled_state_percent": {"O 2p": 88, "C 2p": 5, "Zn 3d": 2, "N 2p": 2, "H 1s": 1, "the rest": 2}, "shares_of_the_lowest_empty_state_percent": {"C 2p": 69, "O 2p": 25, "H 1s": 1, "the rest": 5}}, "ground_state": {"method": "r²SCAN+rVV10", "program": "our DFT code", "energy_above_hull_meV_per_atom": 173, "magnetic_order": "none"}, "run_times": {"this_property": ["Our DFT code, r²SCAN+rVV10 single point with density of states (80 atoms, 36 k-points, 288-point k-mesh for the density of states): 4.2 min on 16 vCPUs (AMD EPYC)."]}}